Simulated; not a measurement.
{"formula": "Nb2Mo8Mn", "space_group": "C2/m", "property": "orbital make-up of the electronic states", "method": {"name": "r²SCAN, with Löwdin's projections of the states", "program": "our DFT code", "known_error": "In our tests on 61 crystals, our DFT code and VASP agreed within 0.05 eV on a centre and 1 point on a share nine times in ten, but another choice of orbitals often changes a share by 10 to 60% of itself, and typically moves a centre by 0.1 eV, or by 0.3 for an early metal's d and 0.7 for a metal's p."}, "notes": ["Our DFT code projects the states on free atoms' orbitals, made orthogonal by Löwdin's method, and our own script averages over energy, so counts and shares are approximate.", "A shell's centre is the mean energy of the middle 80% of its filled states, over all its element's atoms, and its marks are the means around their 10% and 90% points. Its count includes its share of the bonds, so a formally empty shell has one too.", "Energies are from the Fermi level, and states are counted down to −12 eV, or −17 for Nb 4d and Mo 4d. A shell may have gaps between its marks, so its centre is a mean and needn't be a level. Weight in a distant band can pull a mark far out, and the centre too.", "Densities of states are of both spins, and are converged to about 5%, except beside narrow peaks and in dips. Those at the Fermi level are averaged over about 0.1 eV, so beside a steep edge they take in its tail.", "The rest of the states lies in shells that aren't named, such as most elements' outer s, or in no orbital, as between the atoms. Most metals' empty p shells aren't projected on, so their neighbours' counts and shares take in part of that weight.", "The remaining notes are on the crystal's structure and ground state.", "r²SCAN can give a metal moments that are too large, or that the real one lacks, and can choose the wrong order."], "caution": "The crystal's structure or ground state is in some doubt; see the notes after the results.", "structure": {"cell": {"a": 16.107, "b": 3.175, "c": 7.057, "beta": 105.44}, "sites": [["Nb", "4i", 0.2747, 0, 0.3603], ["Mo", "4i", 0.0878, 0, 0.4449], ["Mo", "4i", 0.178, 0, 0.9097], ["Mo", "4i", 0.3651, 0, 0.8237], ["Mo", "4i", 0.4559, 0, 0.275], ["Mn", "2a", 0, 0, 0]], "relaxed_in": "r²SCAN", "starting_structure": "a calculated one from the Alexandria database"}, "values": {"filled_shells": {"Nb 4d": {"electrons_per_atom": 4.2, "centre_eV": -2.36, "lower_mark_eV": -4.2, "upper_mark_eV": -0.7}, "Mo 4d": {"electrons_per_atom": 5.2, "centre_eV": -2.58, "lower_mark_eV": -4.4, "upper_mark_eV": -0.8}, "Mn 3d": {"electrons_per_atom": 5.6, "centre_eV": -2.49, "lower_mark_eV": -4.1, "upper_mark_eV": -0.6}}, "states_at_the_fermi_level_per_eV_per_atom": 0.66, "mean_states_per_eV_per_atom_in_ranges_from_the_fermi_level": {"−1.5 to 0 eV": 0.96, "−0.3 to 0 eV": 0.72, "0 to 0.3 eV": 0.62, "0 to 1.5 eV": 0.73}, "shares_at_the_fermi_level_percent": {"Mo 4d": 62, "Nb 4d": 13, "Mn 3d": 10, "the rest": 15}, "states_at_the_fermi_level_per_eV_per_atom_of_its_element": {"Nb 4d": 0.48, "Mo 4d": 0.56, "Mn 3d": 0.75}}, "ground_state": {"method": "r²SCAN", "program": "our DFT code", "energy_above_hull_meV_per_atom": 66, "magnetic_order": "antiferromagnetic", "kind_of_order_is_decided_in_this_method": false}, "notes_on_the_results": {"notes": ["Within 1.5 eV of the Fermi level the density of states, per eV and atom and averaged over about 0.1 eV, is highest (1.41) at −1.45 eV. Within 1.5 eV of the Fermi level it is lowest (0.50) at +0.40 eV.", "The remaining notes are on the crystal's structure and ground state.", "The magnetic order is undecided, since the lowest states are too close to rank with confidence."]}, "run_times": {"this_property": ["Our DFT code, r²SCAN single point with density of states (22 atoms, 165 k-points, 1,050-point k-mesh for the density of states, spin-polarised): 21 min on 16 vCPUs (AMD EPYC)."]}}